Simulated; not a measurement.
{"formula": "BiO(IO3)", "space_group": "Pca2_1", "property": "point defect", "of": {"defect": "F on O's site", "site": ["O", "4a", 0.2398, 0.001, 0.7359]}, "method": {"name": "r²SCAN+rVV10 supercell at one k-point, searched from several starting structures in PBEsol, corrected for its size, and set against HSE06's band edges", "program": "VASP 6.6.1, with our DFT code for the band edges and the permittivity, and pydefect 0.10.1 for the correction"}, "notes": ["Charges from +1 to −1 were calculated, in a supercell of 96 atoms whose images lie 11.4 Å apart. There, at one mean-value k-point, away from Γ, VASP relaxed 13 defect structures with PBEsol, and then, with r²SCAN+rVV10, the best at each charge that the defect held. A relaxation stops, often at its first step in the second functional, once it is predicted to gain under 4 meV more in the first or 8 meV in the second, and that gain is counted. One that runs out of steps may have up to 50 meV left. The size correction (after Kumagai and Oba) uses a static permittivity of 17 to 41 by axis. Of three sites it is on the one that is lowest at a charge of +1, by 0.29 and 0.47 eV in PBEsol. Its other charges were started only there, and on another site its levels may differ. Of the four sites that O has, only three were calculated.", "Only the nearest neighbours are listed, so longer bonds may be left out. In such a compound of Bi, HSE06's gap may be too wide as well as too narrow, and the levels' depths err with it. The edges' error also passes into the formation energies of charged states, and of those with a shallow or localised carrier.", "The remaining notes are on the crystal's structure and ground state.", "Without spin–orbit coupling, a wide gap in r²SCAN+rVV10 of an oxide of Bi is typically within about 10% of the measured edge of absorption.", "With spin–orbit coupling a gap in r²SCAN+rVV10 is usually too narrow, so it needn't be nearer the real one than the gap without."], "structure": {"cell": {"a": 5.621, "b": 11.016, "c": 5.702}, "sites": [["Bi", "4a", 0.016, 0.1102, 0], ["I", "4a", 0.0021, 0.368, 0.4776], ["O", "4a", 0.1177, 0.2189, 0.3859], ["O", "4a", 0.1531, 0.7017, 0.227], ["O", "4a", 0.2398, 0.001, 0.7359], ["O", "4a", 0.2418, 0.4315, 0.1342]], "relaxed_in": "r²SCAN+rVV10", "starting_structure": "a measured one from the Crystallography Open Database"}, "values": {"host_band_gap_eV": 3.54, "stable_charges": [1, -1], "transition_levels": [{"charges": "+1/-1", "above_valence_band_eV": 2.66, "below_conduction_band_eV": 0.88}], "formation_energy_with_fermi_level_at_valence_band_top_eV": {"+1": -1.05, "0": 2.48, "-1": 4.27}, "formation_energy_with_fermi_level_in_mid_gap_eV": 0.72, "growth_for_these_energies": {"chemical_potentials_from_elements_at_0_K_eV": {"F": -2.78, "O": -0.28}, "in_equilibrium_with": ["I₂ gas at 1000 K and 1 bar", "solid Bi₄O₇ from the Materials Project", "solid BiOF from the Materials Project"]}}, "ground_state": {"method": "r²SCAN+rVV10", "program": "our DFT code", "energy_above_hull_meV_per_atom": 0, "magnetic_order": "none"}, "notes_on_the_results": {"notes": ["Aligned by the mean electrostatic potential, HSE06's valence-band top lies 0.53 eV below r²SCAN+rVV10's, and its conduction-band bottom 0.27 eV above r²SCAN+rVV10's, whose gap is 2.74 eV with the supercell's settings. These values leave out spin–orbit coupling, which narrows the ground state's gap by 0.23 eV. Unless it is said below, a deep level stays put while those edges move, so its depth changes by that edge's shift.", "The level (+1/−1) takes more than one electron at once (negative U), and there the charge 0 lies 0.87 eV higher.", "At a charge of +1, it has 4 Bi at 2.44 to 2.61 Å and 5 O at 2.64 to 2.84 Å, where O had 4 Bi at 2.27 to 2.49 Å and 5 O at 2.67 to 2.85 Å. At a charge of −1, it has 4 Bi at 2.44 to 2.59 Å and 5 O at 2.66 to 2.89 Å, where O had 4 Bi at 2.27 to 2.49 Å and 5 O at 2.67 to 2.85 Å, and one O atom has moved 1.1 Å off its site.", "By these energies the crystal can't form from I₂ and O₂ at 1000 K and 1 bar (−1.06 eV for I and −1.10 eV for O), so the growth that needs the least of those gases is taken, whether or not it is the best.", "At a charge of −1 the extra electrons spread widely from each of the search's usual starting structures that settled in PBEsol, whose conduction band lies too low. So four distorted starting structures were relaxed again at a k-point where that band lies 0.42 eV higher. The lowest structure that kept those electrons localised was relaxed in r²SCAN+rVV10 at the usual k-point, and kept them there too.", "With the Fermi level less than 1.05 eV above the valence-band top its energy is below zero, so it would form until it had pushed the Fermi level back."], "on_the_method": {"known_error": "Twenty donors' levels were 0.15 eV from measured ones on average, but the seven deeper than 0.1 eV were 0.4 off and the worst 1.4; formation energies were 0.5 eV off for Schottky and Frenkel pairs, nearly all in halides, and a like calculation of neutral oxygen vacancies was 0.8 eV off."}}, "run_times": {"this_property": ["Our DFT code, r²SCAN single point (24 atoms, 24 k-points): 15 s on 4 vCPUs (AMD EPYC).", "Our DFT code, r²SCAN single point (24 atoms, 120 k-points): 10 s on 16 vCPUs (AMD EPYC).", "Our DFT code, r²SCAN single point with band energies, 3 runs (24 atoms, 24 k-points): from 13 s (bands at 48 k-points) to 21 s (bands at 61 k-points) on 16 vCPUs, summing to 54 s.", "Our DFT code, HSE06 single point with band energies (24 atoms, 24 k-points, bands at 4 k-points): 2.8 min on 16 vCPUs (AMD EPYC).", "Our DFT code, r²SCAN single point with band energies (24 atoms, 75 k-points, bands at 4 k-points): 31 s on 4 vCPUs (AMD EPYC).", "Our DFT code, r²SCAN DFPT Γ-point phonons, permittivity and Born charges with their ground state (24 atoms, 24 k-points, further k-points of its own for the field's response): 1.8 min on 16 vCPUs (AMD EPYC).", "Our DFT code, r²SCAN DFPT Γ-point phonons with their ground state (24 atoms, 100 k-points): 3.3 min on 16 vCPUs (AMD EPYC).", "pydefect, finite-size charge corrections, 13 runs: 2 to 3 s each on 4 vCPUs, summing to 27 s.", "Its runs, timed or not, include those on the perfect crystal, and any on an element, but not those behind its hull of competing phases."]}}